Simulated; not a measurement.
{"formula": "CaVO2(PO4)", "space_group": "P2_1/c", "property": "refractive index and optical absorption", "method": {"name": "r²SCAN by independent particles, moved to HSE06's gap, without excitons, local fields, phonons or spin–orbit coupling", "program": "dft", "known_error": "In our tests on 54 crystals with direct gaps over 1.2 eV, it missed the refractive index measured below the gap by 3% on average, while Abbe numbers were about a quarter too high, and absorption near the edge was often only half the measured."}, "notes": ["The onsets share the error of HSE06's gap. In our tests on 25 oxides of early transition metals to which it gave 2 to 4 eV, HSE06 missed the measured gap, mostly an edge of absorption, by 0.4 eV on average, and was usually too wide.", "The remaining notes are on the crystal's structure and ground state.", "In our tests on thirteen oxides of pentavalent V, the gap in r²SCAN was from 13% narrower than the measured one to 30% wider, and more often wider."], "values": {"refractive_index_at_long_wavelengths": 1.95, "electronic_permittivity": 3.81, "refractive_index_at_589_nm": 2.01, "refractive_index_at_589_nm_by_polarisation": {"at 29° from c": 1.94, "at 34° from a": 2.0, "along b": 2.09}, "birefringence_at_long_wavelengths": 0.137, "birefringence_at_589_nm": 0.153, "abbe_number": 22, "onset_of_direct_absorption_at_1_per_μm_eV": 4.08, "onset_above_band_gap_eV": 0.14, "onset_of_direct_absorption_at_10_per_μm_eV": 4.27, "direct_absorption_at_589_nm_per_μm": 0, "efficiency_of_an_ideal_solar_cell_0.5_μm_thick_by_direct_absorption_percent": 0.0}, "structure": {"cell": {"a": 5.366, "b": 9.492, "c": 8.367, "beta": 94.83}, "sites": [["Ca", "4e", 0.1161, 0.1888, 0.4443], ["V", "4e", 0.3349, 0.5951, 0.4102], ["P", "4e", 0.3377, 0.5954, 0.7911], ["O", "4e", 0.0673, 0.6494, 0.3258], ["O", "4e", 0.1207, 0.561, 0.8883], ["O", "4e", 0.2475, 0.6559, 0.6221], ["O", "4e", 0.3067, 0.077, 0.9541], ["O", "4e", 0.489, 0.2064, 0.6227], ["O", "4e", 0.4803, 0.0457, 0.2718]], "relaxed_in": "r²SCAN", "starting_structure": "a guess, made by putting other elements into another crystal's structure, and relaxing or resizing it with learned potentials"}, "ground_state": {"method": "r²SCAN", "program": "dft", "energy_above_hull_meV_per_atom": 0, "magnetic_order": "none"}, "notes_on_the_results": {"notes": ["Every transition is moved up by 1.30 eV, which makes the least direct gap 4.03 eV, as in HSE06. The band gap in HSE06 is 3.94 eV, and without phonons nothing is absorbed between the two.", "The transition across r²SCAN's least direct gap, at Γ, is weak: its Kane energy 2|p|²/m is 0.03 eV, as a mean over polarisations. No transition at that point up to 3.0 eV higher has a mean Kane energy of 1 eV.", "Some polarisation reaches 1 per μm at 4.03 eV, and at 4.28 eV all of them do, a spread of 0.25 eV. The first polarisation lies at 19° from c and the last at 18° from a, 84° apart.", "Up to 11 eV, the mean ε₂, smoothed by 0.1 eV, has peaks of 4.7 at 5.3 eV, 3.3 at 7.3 eV, 3.3 at 7.9 eV and 3.2 at 10.4 eV."]}, "run_times": {"this_property": ["HSE06 single point with band energies (36 atoms, 24 k-points, bands at 4 k-points): 43 s on 16 vCPUs (AMD EPYC).", "r²SCAN single point with independent-particle optics (36 atoms, 54 k-points, 265 bands, k·p interpolation between the k-points): 50 s on 16 vCPUs (AMD EPYC).", "r²SCAN single point with independent-particle optics (36 atoms, 54 k-points, 1 k-point for the optics, 94 empty bands): 24 s on 16 vCPUs (AMD EPYC).", "Together these used 31 vCPU-minutes."]}}